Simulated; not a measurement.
{"material": "Hf0.5Zr0.5O2, as a (111) film at -2% biaxial strain", "series": ["Hf0.5Zr0.5O2, in a cell of 32 formula units, as a film at -2% strain: the film's plane changes", "Hf0.5Zr0.5O2, in a cell of 32 formula units, as a (111) film: the strain changes", "Fluorite oxides, in a cell of 32 formula units, as a (111) film at -2% strain: the host changes"], "method": "Plane-wave PAW DFT in our DFT code, with static nuclei, in a neutral periodic cell of 32 formula units, Hf16Zr16O64. Structures were searched with the learned potential PET-MAD, which also proposed the steps, and relaxed on r²SCAN+rVV10's forces at the k-point (¼, ¼, ¼). Values in r²SCAN, PBEsol and LDA are each relaxed again in that functional, on its own lattice, and HSE06's are single points on the r²SCAN+rVV10 structures. Energies, gaps and charges are taken on four k-points that include Γ, after a search for lower electronic states, which also tries spin in the main method, and in the others if the gap is narrow. A gap is between the last filled and the first empty level there, a defect's included. The smooth cutoff is centred at 570 eV, or 510 eV in HSE06. The film is a bulk cell with no surfaces, whose plane is held at this strain from the same composition's stress-free polar phase (positive is tensile). It can stretch and shear out of that plane. The polar phase's long axis is a, its polar and spacer layers alternate along b, and its polar axis is c. Space groups are those of the pure oxides. The starting state was tested for a plateau by relaxing its atoms further, towards 0.001 eV/Å, and then its cell if they moved, and any fall of over 0.5 meV per formula unit was kept. The reversed states and any minimum on a route weren't tested so. The cations are in one fixed quasi-random arrangement. Coordinations are Hoppe's effective ones, with their weighted bond lengths. Uniform reversal is a climbing elastic band on which the rows of anions along c are held in step, as is the ions' net shift along a and b. The atoms are otherwise free. A barrier is its top over the starting state. That top wasn't tested for a second unstable direction, so a lower way may lie beside it. The polarisation is half the charge that a reversal moves along c, by Berry phases. Those phases, and the images' and the reversed state's energies, are at (¼, ¼, ¼). The steepest slope is the field along c at which the band's own path would run downhill throughout. Nothing is relaxed in a field, so it only estimates the intrinsic coercive field. Real films switch by nuclei and moving walls, at lower fields. The free path holds no atoms, and its barrier depends on the cell's size. It was searched with PET-MAD, on which its way between the saddles rests. The other methods have only the saddle that is highest in the main one.", "known_errors": ["The checks against measurements give mean differences, for r²SCAN+rVV10 unless another method is named. Our marks were set beforehand. A value's is in brackets, and changes between compositions or stresses have to be within 50% of their size, with 80% going the right way.", "The polarisation by the tetragonal route, against spontaneous ones inferred from Y-doped HfO2 films: 12% off on 3 values (mark 20%). This met our marks.", "That polarisation, against √3 times the remanent one of (111) HfO2 films with Ce, Y or Zr: 2.1 times as large on 5 values (mark 20%); the changes are 46% off; 2 of 2 go the right way. This missed our marks. A remanent value counts only the part of a film that is polar and switches.", "The steepest slope of a uniform reversal's energy against its polarisation, on the route where it's least, against the coercive fields along c of (111) HfO2 films with Ce, Y or Zr: 7.7 times as large on 5 values (mark 50%). This missed our marks. Films switch by nuclei and moving walls.", "Barriers have no measured values. Other dopants weren't checked, nor the effects of vacancies or strain.", "VASP's r²SCAN+rVV10 differs by 4% on 22 barriers (of 74 meV per formula unit on average).", "In undoped crystals, on 24 barriers (of 106 meV per formula unit on average), the differences from the RPA are 5% for r²SCAN+rVV10, 7% for r²SCAN, 5% for PBEsol, 9% for LDA and 12% for HSE06.", "The free path is searched twice, the second time harder, and the lower sound one is kept. ", "Our DFT code warns that the Berry phases' mesh is coarse, but 2×2×4 k-points changed 15 polarisations by 0.3% at most.", "Another quasi-random arrangement of the dopants changed 48 uniform barriers by 11% on average, and 37 meV per formula unit at most."], "doubts": ["Some of these results are doubtful; see the notes after them."], "starting_state": {"r²SCAN+rVV10": {"a_b_c_A": [5.201, 5.006, 5.031], "angles_deg": [88.5, 88.6, 88.6], "volume_per_cation_site_A3": 32.72, "by_element": {"Hf": {"coordination": 6.8, "bond_A": 2.118, "bader_charge_e": 2.73}, "Zr": {"coordination": 6.8, "bond_A": 2.131, "bader_charge_e": 2.69}, "O": {"coordination": 3.4, "bond_A": 2.123, "bader_charge_e": -1.35}}, "mean_anion_shifts_from_fluorite_A": {"tetragonal_along_a": 0.349, "polar_along_c": 0.3, "antipolar_along_c": 0.294}, "mean_stress_in_the_plane_GPa": -8.8}, "gap_eV": {"r²SCAN+rVV10": 4.6, "HSE06": 5.73}}, "uniform_reversal": {"by the tetragonal structure": {"motion": "The threefold oxygens go back through their fluorite sites, and the same layers end polar.", "barrier_meV_per_formula_unit": {"r²SCAN+rVV10": 54.4, "r²SCAN": 50.6, "PBEsol": 50.7, "LDA": 51.3, "HSE06": 45.2}, "polarisation_uC_per_cm2": {"r²SCAN+rVV10": 58.0, "r²SCAN": 56.2, "PBEsol": 58.5, "LDA": 60.6}, "steepest_slope_as_a_field_there_and_back_MV_per_cm": {"r²SCAN+rVV10": [11.9, 12.7], "r²SCAN": [10.6, 11.3], "PBEsol": [11.3, 12.0], "LDA": [12.1, 12.9]}, "reversed_state's_energy_meV_per_formula_unit": {"r²SCAN+rVV10": 0.9, "r²SCAN": 1.1, "PBEsol": 0.9, "LDA": 0.9}, "r²SCAN+rVV10": {"band": "It began as a straight one by the undistorted tetragonal structure, since a band by way of the relaxed tetragonal minimum was higher.", "polarisation_normal_to_the_film_uC_per_cm2": 34.6, "anions'_mean_travel_against_the_cations_A": 0.603, "effective_charge_of_an_anion_over_that_travel_e": -1.97, "images": {"charge_switched_uC_per_cm2": [0.0, 7.5, 15.2, 23.6, 32.4, 44.2, 57.7, 70.8, 83.4, 92.5, 100.8, 108.6, 116.0], "energy_meV_per_formula_unit": [0.0, 8.3, 26.3, 43.3, 49.4, 41.6, 34.4, 45.0, 54.6, 47.3, 28.7, 9.6, 0.9], "largest_force_left_eV_per_A": 0.03}}, "top": {"r²SCAN+rVV10": {"a_b_c_A": [5.222, 5.038, 5.06], "angles_deg": [87.8, 88.1, 88.1], "volume_per_cation_site_A3": 33.22, "by_element": {"Hf": {"coordination": 6.2, "bond_A": 2.11, "bader_charge_e": 2.73}, "Zr": {"coordination": 6.4, "bond_A": 2.125, "bader_charge_e": 2.69}, "O": {"coordination": 3.2, "bond_A": 2.118, "bader_charge_e": -1.36}}, "mean_anion_shifts_from_fluorite_A": {"tetragonal_along_a": 0.304, "polar_along_c": -0.127, "antipolar_along_c": -0.1}, "mean_stress_in_the_plane_GPa": -5.9}, "gap_eV": {"r²SCAN+rVV10": 4.89, "HSE06": 6.04}}}, "with the layers changing roles": {"motion": "The spacer layers turn polar as the polar ones turn into spacers. Halfway is the Pbcn structure, or the tetragonal one where the antipolar shift vanishes.", "barrier_meV_per_formula_unit": {"r²SCAN+rVV10": 49.1, "r²SCAN": 45.3, "PBEsol": 46.1, "LDA": 46.1, "HSE06": 40.7}, "polarisation_uC_per_cm2": {"r²SCAN+rVV10": 57.6, "r²SCAN": 55.8, "PBEsol": 58.2, "LDA": 60.3}, "steepest_slope_as_a_field_there_and_back_MV_per_cm": {"r²SCAN+rVV10": [11.9, 11.5], "r²SCAN": [10.4, 10.4], "PBEsol": [11.5, 11.1], "LDA": [12.1, 11.7]}, "reversed_state's_energy_meV_per_formula_unit": {"r²SCAN+rVV10": -0.7, "r²SCAN": -0.6, "PBEsol": -0.5, "LDA": -0.7}, "antipolar_shift_near_halfway_A": {"r²SCAN+rVV10": 0.01, "r²SCAN": 0.01, "PBEsol": 0.01, "LDA": 0.0}, "r²SCAN+rVV10": {"polarisation_normal_to_the_film_uC_per_cm2": 34.4, "anions'_mean_travel_against_the_cations_A": 0.598, "effective_charge_of_an_anion_over_that_travel_e": -1.97, "images": {"charge_switched_uC_per_cm2": [0.0, 10.2, 21.1, 32.3, 41.8, 49.5, 57.0, 65.3, 72.4, 82.1, 93.3, 104.7, 115.3], "energy_meV_per_formula_unit": [0.0, 14.1, 39.1, 49.4, 44.2, 37.4, 34.6, 37.3, 43.4, 48.4, 39.2, 14.2, -0.7], "largest_force_left_eV_per_A": 0.06}}, "top": {"r²SCAN+rVV10": {"a_b_c_A": [5.223, 5.044, 5.062], "angles_deg": [87.7, 88.0, 88.0], "volume_per_cation_site_A3": 33.27, "by_element": {"Hf": {"coordination": 6.3, "bond_A": 2.11, "bader_charge_e": 2.73}, "Zr": {"coordination": 6.3, "bond_A": 2.127, "bader_charge_e": 2.69}, "O": {"coordination": 3.2, "bond_A": 2.119, "bader_charge_e": -1.36}}, "mean_anion_shifts_from_fluorite_A": {"tetragonal_along_a": 0.305, "polar_along_c": 0.126, "antipolar_along_c": 0.1}, "mean_stress_in_the_plane_GPa": -5.4}, "gap_eV": {"r²SCAN+rVV10": 4.81, "HSE06": 5.97}}}, "across the cation planes": {"motion": "The threefold oxygens go on through a plane of cations, by the Pbcm structure. That moves charge the opposite way to the other two routes.", "barrier_meV_per_formula_unit": {"r²SCAN+rVV10": 132.1, "r²SCAN": 146.0, "PBEsol": 131.6, "LDA": 126.3, "HSE06": 163.3}, "polarisation_uC_per_cm2": {"r²SCAN+rVV10": 65.3, "r²SCAN": 66.5, "PBEsol": 65.1, "LDA": 64.9}, "steepest_slope_as_a_field_there_and_back_MV_per_cm": {"r²SCAN+rVV10": [14.6, 14.6], "r²SCAN": [15.6, 15.6], "PBEsol": [17.7, 16.6], "LDA": [18.0, 17.5]}, "reversed_state's_energy_meV_per_formula_unit": {"r²SCAN+rVV10": 0.4, "r²SCAN": 0.5, "PBEsol": 0.4, "LDA": 0.4}, "r²SCAN+rVV10": {"polarisation_normal_to_the_film_uC_per_cm2": 39.0, "anions'_mean_travel_against_the_cations_A": 0.656, "effective_charge_of_an_anion_over_that_travel_e": -2.03, "images": {"charge_switched_uC_per_cm2": [0.0, 7.6, 18.0, 31.9, 47.9, 65.3, 82.6, 98.8, 112.6, 122.9, 130.5], "energy_meV_per_formula_unit": [0.0, 7.5, 32.8, 73.8, 114.5, 132.2, 114.9, 73.8, 33.1, 7.9, 0.4], "largest_force_left_eV_per_A": 0.03}}, "top": {"r²SCAN+rVV10": {"a_b_c_A": [5.229, 4.972, 4.947], "angles_deg": [89.8, 89.2, 88.7], "volume_per_cation_site_A3": 32.14, "by_element": {"Hf": {"coordination": 6.1, "bond_A": 2.102, "bader_charge_e": 2.71}, "Zr": {"coordination": 6.1, "bond_A": 2.116, "bader_charge_e": 2.67}, "O": {"coordination": 3.0, "bond_A": 2.096, "bader_charge_e": -1.35}}, "mean_anion_shifts_from_fluorite_A": {"tetragonal_along_a": 0.375, "polar_along_c": 0.618, "antipolar_along_c": 0.618}, "mean_stress_in_the_plane_GPa": -6.0}, "gap_eV": {"r²SCAN+rVV10": 4.7, "HSE06": 5.77}}}}, "easiest_uniform_route": {"r²SCAN+rVV10": "with the layers changing roles", "r²SCAN": "with the layers changing roles", "PBEsol": "with the layers changing roles", "LDA": "with the layers changing roles", "HSE06": "with the layers changing roles"}, "lowest_free_path_found": {"search": "PET-MAD relaxed 14 paths, towards 3 reversed states. The one that was kept, by its r²SCAN+rVV10 top, began as the route across the cation planes, taken by single rows of oxygen. It has 7 high summits in PET-MAD, of which r²SCAN+rVV10 refined 2.", "barrier_meV_per_formula_unit": {"r²SCAN+rVV10": 26.8, "r²SCAN": 27.7, "PBEsol": 25.0, "LDA": 27.0, "HSE06": 29.2}, "PET-MAD": {"deepest_well_on_the_way_under_both_polar_states_meV_per_formula_unit": 22}, "r²SCAN+rVV10": {"barrier_eV_per_cell": 0.86, "barrier_over_the_lowest_uniform_one": 0.55, "rows_of_oxygen_at_the_top": {"under a fifth of the way": 4, "on their way": 4, "over four fifths of the way": 0}}, "top": {"r²SCAN+rVV10": {"a_b_c_A": [5.176, 5.029, 5.067], "angles_deg": [87.8, 88.5, 88.7], "volume_per_cation_site_A3": 32.93, "by_element": {"Hf": {"coordination": 6.7, "bond_A": 2.12, "bader_charge_e": 2.72}, "Zr": {"coordination": 6.7, "bond_A": 2.132, "bader_charge_e": 2.68}, "O": {"coordination": 3.4, "bond_A": 2.122, "bader_charge_e": -1.35}}, "mean_anion_shifts_from_fluorite_A": {"tetragonal_along_a": 0.345, "polar_along_c": 0.423, "antipolar_along_c": 0.422}, "mean_stress_in_the_plane_GPa": -5.8}, "gap_eV": {"r²SCAN+rVV10": 4.67, "HSE06": 5.82}}}, "changes": {"from": "Hf0.5Zr0.5O2, as a (111) film at 0% biaxial strain", "the barrier to uniform reversal by the tetragonal structure, in meV per formula unit": {"r²SCAN+rVV10": -8.2, "r²SCAN": -10.8, "PBEsol": -8.8, "LDA": -6.3, "HSE06": -14.8, "methods_agree_on_the_sign": "yes"}, "the barrier to uniform reversal with the layers changing roles, in meV per formula unit": "Not compared, as the two cases' bands pass by different structures halfway.", "the barrier to uniform reversal across the cation planes, in meV per formula unit": {"r²SCAN+rVV10": -19.5, "r²SCAN": -18.3, "PBEsol": -23.9, "LDA": -27.7, "HSE06": -19.6, "methods_agree_on_the_sign": "yes"}, "the barrier on the lowest free path found, in meV per formula unit": {"r²SCAN+rVV10": -31.0, "r²SCAN": -34.4, "PBEsol": -32.2, "LDA": -30.0, "methods_agree_on_the_sign": "yes"}, "the polarisation that reverses by the tetragonal structure, in μC/cm²": {"r²SCAN+rVV10": 4.2, "r²SCAN": 4.2, "PBEsol": 4.0, "LDA": 4.0, "methods_agree_on_the_sign": "yes"}, "the polarisation that reverses across the cation planes, in μC/cm²": {"r²SCAN+rVV10": -2.0, "r²SCAN": -2.0, "PBEsol": -1.8, "LDA": -1.9, "methods_agree_on_the_sign": "yes"}}, "r²SCAN+rVV10_structure_at_the_top_with_the_layers_changing_roles": {"cell_A": [[10.441, 0.206, 0.197], [0.151, 10.084, 0.197], [0.151, 0.206, 10.12]], "fractional_positions": {"Hf": "0.0069 0.9996 0.0095; 0.0045 0.9990 0.5089; 0.9902 0.2437 0.7556; 0.0054 0.5004 0.5088; 0.9903 0.7426 0.2575; 0.2605 0.2512 0.5159; 0.2614 0.7508 0.5156; 0.4908 0.2451 0.2571; 0.4903 0.2452 0.7582; 0.5051 0.4996 0.0088; 0.5066 0.5006 0.5089; 0.4908 0.7436 0.2561; 0.7439 0.0084 0.7631; 0.7605 0.2494 0.0140; 0.7582 0.2501 0.5151; 0.7604 0.7508 0.0151", "Zr": "0.9907 0.2429 0.2586; 0.0049 0.4982 0.0097; 0.9916 0.7453 0.7575; 0.2459 0.0060 0.2658; 0.2440 0.0093 0.7632; 0.2568 0.2507 0.0171; 0.2460 0.5065 0.2658; 0.2443 0.5083 0.7636; 0.2564 0.7504 0.0172; 0.5055 0.0003 0.0095; 0.5056 0.0005 0.5098; 0.4916 0.7446 0.7589; 0.7441 0.0076 0.2628; 0.7437 0.5076 0.2627; 0.7450 0.5062 0.7644; 0.7587 0.7506 0.5159", "O": "0.1435 0.1283 0.1377; 0.1021 0.1326 0.3892; 0.1434 0.1376 0.6381; 0.1008 0.1350 0.8883; 0.0917 0.3840 0.1577; 0.1613 0.3898 0.4114; 0.0869 0.3921 0.6615; 0.1627 0.3909 0.9095; 0.1431 0.6297 0.1391; 0.1024 0.6339 0.3885; 0.1449 0.6363 0.6372; 0.1021 0.6342 0.8891; 0.0906 0.8839 0.1570; 0.1625 0.8899 0.4118; 0.0891 0.8926 0.6606; 0.1624 0.8916 0.9091; 0.3958 0.1172 0.1409; 0.3517 0.1202 0.3900; 0.3953 0.1195 0.6396; 0.3515 0.1196 0.8896; 0.3394 0.3618 0.1586; 0.4135 0.3635 0.4075; 0.3379 0.3629 0.6577; 0.4141 0.3623 0.9077; 0.3960 0.6163 0.1394; 0.3527 0.6194 0.3895; 0.3962 0.6182 0.6383; 0.3516 0.6183 0.8902; 0.3393 0.8610 0.1594; 0.4143 0.8622 0.4067; 0.3394 0.8646 0.6563; 0.4131 0.8622 0.9087; 0.6437 0.1369 0.1383; 0.6019 0.1368 0.3891; 0.6436 0.1343 0.6387; 0.6030 0.1342 0.8876; 0.5885 0.3916 0.1604; 0.6625 0.3915 0.4102; 0.5883 0.3885 0.6583; 0.6618 0.3891 0.9103; 0.6435 0.6366 0.1381; 0.6020 0.6356 0.3886; 0.6441 0.6324 0.6383; 0.6024 0.6330 0.8894; 0.5894 0.8907 0.1611; 0.6633 0.8921 0.4105; 0.5913 0.8893 0.6598; 0.6635 0.8897 0.9088; 0.8953 0.1163 0.1386; 0.8510 0.1175 0.3908; 0.8949 0.1163 0.6392; 0.8517 0.1163 0.8893; 0.8387 0.3629 0.1556; 0.9132 0.3611 0.4092; 0.8370 0.3601 0.6583; 0.9134 0.3599 0.9066; 0.8951 0.6173 0.1397; 0.8524 0.6175 0.3899; 0.8961 0.6165 0.6396; 0.8512 0.6178 0.8904; 0.8382 0.8612 0.1588; 0.9153 0.8612 0.4070; 0.8390 0.8639 0.6579; 0.9148 0.8603 0.9107"}}, "notes_on_the_results": {"doubts": ["In LDA the band across the cation planes turns sharply at its highest image, which thus wasn't climbing when the band ended. So that barrier is only that image's height, and may be no saddle's."]}, "run_times": ["tighter r²SCAN+rVV10 relaxations of the phases in our DFT code, 6 runs (96 atoms): 52 to 228 s each on 8 vCPUs (AMD EPYC, Intel Xeon).", "one route's r²SCAN+rVV10 relaxations and elastic bands in our DFT code, with starts and steps from PET-MAD, 4 runs (96 atoms): 725 to 1,049 s each on 4 vCPUs (AMD EPYC).", "a search for paths with PET-MAD, and its r²SCAN+rVV10 saddles in our DFT code, 2 runs (96 atoms): 1,099 to 1,151 s each on 16 vCPUs (AMD EPYC).", "r²SCAN+rVV10 single points in our DFT code, with a search for lower electronic states and Bader charges (96 atoms): 1,549 s on 16 vCPUs (Intel Xeon).", "the phases, bands and saddle relaxed again in r²SCAN, in our DFT code, with steps from PET-MAD (96 atoms): 1,174 s on 8 vCPUs (AMD EPYC).", "tighter r²SCAN relaxations of the phases in our DFT code (96 atoms): 566 s on 8 vCPUs (Intel Xeon).", "r²SCAN single points in our DFT code, with a search for lower electronic states (96 atoms): 319 s on 16 vCPUs (AMD EPYC).", "the phases, bands and saddle relaxed again in PBEsol, in our DFT code, with steps from PET-MAD (96 atoms): 1,033 s on 8 vCPUs (AMD EPYC).", "tighter PBEsol relaxations of the phases in our DFT code (96 atoms): 391 s on 8 vCPUs (Intel Xeon).", "PBEsol single points in our DFT code, with a search for lower electronic states (96 atoms): 157 s on 16 vCPUs (Intel Xeon).", "the phases, bands and saddle relaxed again in LDA, in our DFT code, with steps from PET-MAD (96 atoms): 1,173 s on 8 vCPUs (AMD EPYC).", "tighter LDA relaxations of the phases in our DFT code (96 atoms): 337 s on 8 vCPUs (AMD EPYC).", "LDA single points in our DFT code, with a search for lower electronic states (96 atoms): 61 s on 16 vCPUs (AMD EPYC).", "HSE06 single points in our DFT code, with a search for lower electronic states (96 atoms): 73 s on one H200.", "r²SCAN+rVV10 single points in our DFT code, with a search for lower electronic states and Berry phases (96 atoms): 989 s on 16 vCPUs (AMD EPYC).", "r²SCAN single points in our DFT code, with a search for lower electronic states and Berry phases (96 atoms): 734 s on 16 vCPUs (AMD EPYC).", "PBEsol single points in our DFT code, with a search for lower electronic states and Berry phases (96 atoms): 206 s on 16 vCPUs (AMD EPYC).", "LDA single points in our DFT code, with a search for lower electronic states and Berry phases (96 atoms): 196 s on 16 vCPUs (AMD EPYC)."]}